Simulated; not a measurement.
{"formula": "Ga2SiS", "space_group": "I-42d", "property": "point defect", "of": {"defect": "Si vacancy"}, "method": {"name": "DD-RSH-CAM supercell at one k-point, with the atoms held where r²SCAN left them after a search in PBEsol, and corrected for its size", "program": "VASP 6.6.1, with our DFT code for the band gap and the permittivities, and pydefect 0.10.1 for the correction", "known_error": "Seven anion vacancies' levels were 0.2 eV from measured ones on average."}, "notes": ["Charges from +4 to −2 were calculated, in a supercell of 48 atoms whose images lie 10.4 Å apart. There, at one mean-value k-point, away from Γ, VASP relaxed 20 defect structures with PBEsol, and then, with r²SCAN, the best at each charge that the defect held. A relaxation stops, often at its first step in the second functional, once it is predicted to gain under 4 meV more in the first or 8 meV in the second, and that gain is counted. One that runs out of steps may have up to 50 meV left. The size correction (after Kumagai and Oba) uses a static permittivity of 13.5 to 14.8 by axis.", "Only the nearest neighbours are listed, so longer bonds may be left out.", "The remaining notes are on the crystal's structure and ground state.", "The gap in r²SCAN is typically 20 to 30% too narrow, by our tests."], "caution": "Some of these results are doubtful; see the notes after them.", "structure": {"cell": {"a": 5.536, "c": 11.236}, "sites": [["Ga", "8d", 0.2392, 0.25, 0.125], ["Si", "4a", 0, 0, 0], ["S", "4b", 0, 0, 0.5]], "relaxed_in": "r²SCAN", "starting_structure": "a calculated one from the Alexandria database"}, "values": {"host_band_gap_eV": 2.12, "stable_charges": [2, 0, -2], "further_charges_may_be_stable": true, "transition_levels": [{"charges": "+2/0", "above_valence_band_eV": 0.42, "below_conduction_band_eV": 1.7}, {"charges": "0/-2", "above_valence_band_eV": 1.16, "below_conduction_band_eV": 0.96}]}, "ground_state": {"method": "r²SCAN", "program": "our DFT code", "energy_above_hull_meV_per_atom": 51, "magnetic_order": "none"}, "notes_on_the_results": {"notes": ["VASP then ran DD-RSH-CAM on seven of the defect's structures and on the perfect cell, with the atoms held. Those are the states that were stable in r²SCAN or might become so, and the hybrid hasn't tested any other charge. The valence-band top is the perfect cell's highest level, moved by r²SCAN's step from its k-point to the true top, and the gap of 2.1 eV is DD-RSH-CAM's by our DFT code. DD-RSH-CAM's share of exact exchange falls from 100% at short range to 10% at long range, which is the inverse of the crystal's electronic permittivity, and is half way between at 0.4 Å.", "As the Fermi level rises through the gap, the defect's charge goes from +2 to 0, then −2. (+2/0) lies 0.42 eV above the valence-band top and 1.70 eV below the conduction-band bottom. It takes more than one electron at once (negative U), and there the charge +1 lies 0.22 eV higher. (0/−2) lies 1.16 eV above the valence-band top and 0.96 eV below the conduction-band bottom. It takes more than one electron at once (negative U), and there the charge −1 lies 0.20 eV higher.", "Counting from the valence-band top, the study from r²SCAN's energies, in HSE06's gap of 2.1 eV, has (+2/0) at 0.33 eV; (0/−2) at 1.00 eV. That puts (+2/0) 1.78 eV and (0/−2) 1.11 eV below HSE06's conduction-band bottom.", "At a charge of +2, its 4 nearest Ga (at first 2.38 Å away) move by up to 0.6 Å outwards and 0.4 Å inwards. At a charge of 0, one Ga atom nearby moves 1.1 Å, and then has 1 Si at 2.38 Å, 1 S at 2.40 Å and 1 Ga at 2.59 Å, while one other Ga atom moves 1.0 Å. At a charge of −2, one Ga atom nearby moves 1.7 Å towards the site, and then has 3 Ga at 2.43 to 2.55 Å and 1 Si at 2.56 Å.", "The study in r²SCAN has these doubts, which the hybrid hasn't tested. With the Fermi level at the valence-band top, S on Si's site and a distant vacancy of S together cost 1.4 eV less, so there this vacancy may turn into such a pair."]}, "run_times": {"this_property": ["Our DFT code, r²SCAN DFPT permittivity and Born charges with their ground state (8 atoms, 5×5×5 k-mesh, 9×9×9 k-mesh for the density and further k-points of its own for the field's response): 36 s on 16 vCPUs (AMD EPYC).", "Our DFT code, RPA@r²SCAN dielectric matrix at one q-point with its ground state (8 atoms, 4 k-points, 718 empty bands, 150 eV screening cutoff): 14 s on 16 vCPUs (AMD EPYC).", "Our DFT code, DD-RSH-CAM single point (8 atoms, 75 k-points): 25 s on 16 vCPUs (AMD EPYC).", "Our DFT code, DD-RSH-CAM's screened stand-in single point with band energies (8 atoms, 75 k-points, bands at 2 k-points): 42 s on 16 vCPUs (AMD EPYC).", "Our DFT code, r²SCAN single point (8 atoms, 75 k-points): 6 s on 4 vCPUs (AMD EPYC).", "Our DFT code, HSE06 single point with band energies (8 atoms, 75 k-points, bands at 2 k-points): 42 s on 16 vCPUs (AMD EPYC).", "Our DFT code, r²SCAN single point with band energies (8 atoms, 147 k-points, bands at 4 k-points): 6 s on 4 vCPUs (Intel Xeon 6975P-C).", "Our DFT code, r²SCAN DFPT Γ-point phonons, permittivity and Born charges with their ground state (8 atoms, 5×5×5 k-mesh, 9×9×9 k-mesh for the density and further k-points of its own for the field's response): 46 s on 16 vCPUs (AMD EPYC).", "pydefect, finite-size charge corrections, 28 runs: 2 to 3 s each on 4 vCPUs, summing to 57 s.", "Its runs, timed or not, include those on the perfect crystal, and the semilocal search for the defect's structures."]}}